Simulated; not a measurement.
{"formula": "Ge3Te2Se", "space_group": "P3m1", "property": "large polarons", "method": {"name": "r²SCAN+rVV10, by Fröhlich's model and Feynman's solution of it, from the band masses, the Born charges and the vibrations at Γ, with the response to a field in r²SCAN", "program": "dft", "known_error": "In our tests on six simple semiconductors and halides, the electrons' coupling lay within 20% of the value that follows from measurements in five (listed by Devreese, arXiv:cond-mat/0004497) and was half of it in CuCl (whose measured phonon we took from memory), and holes, edges of d or f bands and compounds of Pb, Bi or Po weren't tested."}, "notes": ["Spin–orbit coupling is left out. Where an edge is made of the levels of Te or Se, other than s levels, it can change that carrier's mass severalfold, and the other values change with the mass.", "Masses are in electron masses, at the polar phonons' energy from each band edge, and α is the Fröhlich coupling. The model leaves out short-range forces, which can trap a carrier whatever its α.", "Here k is in the reciprocal vectors of the cell that is given.", "The remaining notes are on the crystal's structure and ground state.", "Without spin–orbit coupling, a narrow gap in r²SCAN+rVV10 of a compound of Sb, Te, Hg or Tl can be too wide as well as too narrow.", "With spin–orbit coupling a gap in r²SCAN+rVV10 is usually too narrow, so it needn't be nearer the real one than the gap without."], "caution": "Some of these results are doubtful; see the notes after them.", "structure": {"cell": {"a": 4.093, "c": 10.596}, "sites": [["Ge", "1a", 0, 0, 0], ["Ge", "1b", "1/3", "2/3", 0.309], ["Ge", "1c", "2/3", "1/3", 0.6558], ["Te", "1a", 0, 0, 0.4506], ["Te", "1b", "1/3", "2/3", 0.797], ["Se", "1c", "2/3", "1/3", 0.1179]], "relaxed_in": "r²SCAN+rVV10", "starting_structure": "a calculated one from the Open Quantum Materials Database"}, "values": {"electron_frohlich_coupling": 0.271, "electron_polaron_binding_meV": 5.3, "electron_polaron_mass_m_e": null, "hole_frohlich_coupling": null, "hole_polaron_binding_meV": null, "hole_polaron_mass_m_e": null, "mean_longitudinal_polar_phonon_meV": 19}, "ground_state": {"method": "r²SCAN+rVV10", "program": "dft", "energy_above_hull_meV_per_atom": 45, "magnetic_order": "none"}, "notes_on_the_results": {"notes": ["ε∞ is 33.54 and ε₀ is 87.5, and 1/ε∞ − 1/ε₀, as a mean over directions, is 0.0175. The longitudinal polar modes that screen most lie between 16 and 22 meV.", "Electrons, at L: the conductivity mass is 0.19, and α uses ⟨√m⟩² = 0.32. Summed over the polar modes, α is 0.27, and with a mean phonon of 20 meV the length √(ħ/2mω) is 24.6 Å. The polaron is bound by 5.3 meV, and its mass is 0.20. With the band's anisotropy, the coupling adds to the polaron's mass, to first order, as α = 0.40 would in a round band. By direction and band, the masses run from about 0.078 to 3.0 or more, so one mass stands for them only roughly. The conductivity mass and the polaron's mass are unsure, since they depend on how the band is interpolated and averaged between the calculated directions. So the polaron's mass counts as no value.", "Holes, at a point near k = (0, 0.07, 0.13): the conductivity mass is 0.23, and α uses ⟨√m⟩² = 0.25. Summed over the polar modes, α is 0.23, and with a mean phonon of 19 meV the length √(ħ/2mω) is 28.4 Å. The polaron is bound by 4.4 meV, and its mass is 0.25. With the band's anisotropy, the coupling adds to the polaron's mass, to first order, as α = 0.26 would in a round band. By direction and band, the masses run from about 0.13 to 0.58 or more, so one mass stands for them only roughly. None of these numbers for the holes counts as a value, since in r²SCAN+rVV10 another valley, or a flat stretch of the band, lies within 0.05 eV of their edge, and the model leaves that out.", "Each band within 0.12 eV of an edge is calculated out to 0.4 Å⁻¹ from it, and interpolated smoothly between the calculated directions. The conductivity mass is from the carriers' mean squared speed in those bands, by Boltzmann's weights. Their kT is set to two fifths of the phonons' energy, so that a parabolic band's current would be carried at that energy.", "For the coupling and the range of masses, a band is taken as a parabola in each direction, which understates α and the polaron's mass where it flattens further out. Where it doesn't reach the phonons' energy, the parabola is fitted where it comes nearest to that, and is rough. In the coupling, a split-off band counts by its Boltzmann factor at 300 K, or is left out if it's over 0.04 eV away and flat in some direction. A polaron's mass is the conductivity mass times the factor that Feynman's whole solution gives for the ellipsoid that best fits its band.", "With so narrow a calculated gap, ε∞ and a light band's mass can be far off, and the polarons' values with them.", "The remaining notes are on the crystal's structure and ground state.", "Learned potentials relaxed some other structures of this formula and put them higher, and DFT didn't calculate them, so one may still be lower."]}, "run_times": {"this_property": ["r²SCAN+rVV10 finite-difference Γ-point phonons with their ground state (6 atoms, 243 k-points): 34 s on 16 vCPUs (AMD EPYC).", "r²SCAN DFPT permittivity and Born charges with their ground state (6 atoms, 243 k-points, 1,125-point k-mesh for the density and further k-points of its own for the field's response): 3.2 min on 16 vCPUs (AMD EPYC).", "r²SCAN+rVV10 single point with band energies, 5 runs (6 atoms, 144 k-points): from 7 s (bands at 1 k-point) to 16 s (bands at 98 k-points) on 4 vCPUs (AMD EPYC), summing to 48 s.", "r²SCAN+rVV10 single point with band energies (6 atoms, 144 k-points, bands at 197 k-points): 10 s on 16 vCPUs (AMD EPYC).", "Together these used 66 vCPU-minutes."]}}